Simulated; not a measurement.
{"formula": "Ba4Bi2O", "space_group": "I4mm", "property": "point defect", "of": {"defect": "O on Bi's site", "site": ["Bi", "2a", 0, 0, 0.5276]}, "method": {"name": "HSE06 supercell at one k-point, with the atoms held where r²SCAN+rVV10 left them after a search in PBEsol, and corrected for its size", "program": "VASP 6.6.1, with our DFT code for the band gap and the permittivities, and pydefect 0.10.1 for the correction"}, "notes": ["Charges from +1 to −1 were calculated, in a supercell of 56 atoms whose images lie 10.5 Å apart. There, at one mean-value k-point, away from Γ, VASP relaxed 14 defect structures with PBEsol, and then, with r²SCAN+rVV10, the best at each charge that the defect held. A relaxation stops, often at its first step in the second functional, once it is predicted to gain under 4 meV more in the first or 8 meV in the second, and that gain is counted. One that runs out of steps may have up to 50 meV left. The size correction (after Kumagai and Oba) uses a static permittivity of 19 to 24 by axis. Of two sites it is on the one that is lowest at a charge of +1, by 0.40 eV in PBEsol. Its other charges were started only there, and on another site its levels may differ.", "Only the nearest neighbours are listed, so longer bonds may be left out.", "The remaining notes are on the crystal's structure and ground state.", "The ground state's two gaps alone don't show whether spin–orbit coupling has inverted the bands.", "Without spin–orbit coupling, the gap in r²SCAN+rVV10 of a compound of Pb, Bi or Po can be far wider than the real one, as it is in PbTe and Bi₂Te₃.", "With spin–orbit coupling a gap in r²SCAN+rVV10 is usually too narrow, unless the bands are inverted, so it needn't be nearer the real one than the gap without."], "structure": {"cell": {"a": 5.26, "c": 18.766}, "sites": [["Ba", "2a", 0, 0, 0], ["Ba", "2a", 0, 0, 0.3436], ["Ba", "4b", 0, 0.5, 0.1632], ["Bi", "2a", 0, 0, 0.5276], ["Bi", "2a", 0, 0, 0.8023], ["O", "2a", 0, 0, 0.144]], "relaxed_in": "r²SCAN+rVV10", "starting_structure": "a calculated one from the Materials Project"}, "values": {"host_band_gap_eV": 1.07, "stable_charges": [1, 0], "transition_levels": [{"charges": "+1/0", "above_valence_band_eV": 1.06, "below_conduction_band_eV": 0.01}]}, "ground_state": {"method": "r²SCAN+rVV10", "program": "our DFT code", "energy_above_hull_meV_per_atom": 0, "magnetic_order": "none"}, "notes_on_the_results": {"notes": ["VASP then ran HSE06 on three of the defect's structures and on the perfect cell, with the atoms held. Those are the states that were stable in r²SCAN or might become so, and the hybrid hasn't tested any other charge. The valence-band top is the perfect cell's highest level, moved by r²SCAN's step from its k-point to the true top, and the gap of 1.1 eV is HSE06's by our DFT code. These values leave out spin–orbit coupling, which narrows the ground state's gap by 0.52 eV.", "As the Fermi level rises through the gap, the defect's charge goes from +1 to 0. (+1/0) lies 1.06 eV above the valence-band top and 0.01 eV below the conduction-band bottom. No negative state was found to be stable in the gap (though the crossing (0/−1) lies only 0.35 eV inside the conduction band).", "Counting from the valence-band top, the study from r²SCAN+rVV10's energies, in the same gap, has (+1/0) at 0.99 eV.", "At a charge of +1, it has 4 Ba at 2.63 Å, where Bi had 9 Ba at 3.45 to 3.76 Å (of which 5 Ba are now 4.46 to 5.36 Å away), and lies 1.5 Å off the site, and one O atom has moved 0.9 Å towards the defect's site. At a charge of 0, with one unpaired electron and 60% of the atoms' spin on one O and three Ba, it has 4 Ba at 2.57 Å, where Bi had 9 Ba at 3.45 to 3.76 Å (of which 5 Ba are now 4.53 to 5.57 Å away), and lies 1.9 Å off the site, and one O atom has moved 0.9 Å towards the defect's site."], "on_the_method": {"known_error": "This sort of defect wasn't checked systematically, but donors' levels deeper than 0.1 eV were 0.3 eV from measured ones on average, and anion vacancies' 0.5 eV."}}, "run_times": {"this_property": ["Our DFT code, r²SCAN single point, 2 runs (7 atoms): 6 s (36 k-points) and 18 s (147 k-points) on 4 vCPUs (Intel Xeon).", "Our DFT code, r²SCAN single point with band energies, 2 runs (7 atoms, 100 k-points): 8 s (bands at 3 k-points) and 15 s (bands at 59 k-points) on 4 vCPUs.", "Our DFT code, HSE06 single point with band energies (7 atoms, 75 k-points, bands at 1 k-point): 65 s on 16 vCPUs (AMD EPYC).", "Our DFT code, r²SCAN single point with band energies (7 atoms, 64 k-points, bands at 4 k-points): 9 s on 4 vCPUs (AMD EPYC).", "Our DFT code, r²SCAN DFPT Γ-point phonons, permittivity and Born charges with their ground state (7 atoms, 100 k-points, 600-point k-mesh for the density and further k-points of its own for the field's response): 52 s on 16 vCPUs (AMD EPYC).", "pydefect, finite-size charge corrections, 17 runs: 2 to 3 s each on 4 vCPUs, summing to 40 s.", "Its runs, timed or not, include those on the perfect crystal, and the semilocal search for the defect's structures."]}}